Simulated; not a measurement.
{"formula": "Li2PdF6", "space_group": "P4_2/mnm", "property": "infrared spectrum", "method": {"name": "r²SCAN, from the harmonic vibrations at Γ and the Born charges", "program": "dft", "known_error": "In our tests of r²SCAN on 200 measured infrared and Raman lines of 41 crystals, half of the frequencies were within 1.6% and nine in ten within 7%, soft ones worst, but no intensity was compared with a measurement."}, "notes": ["By symmetry, the optical modes are 4A1g + 2B1g + 4B2g + 6Eg, seen in Raman spectra alone; 4A2u + 8Eu, seen in infrared spectra alone; and A1u + 2A2g + 5B1u + B2u, seen in neither.", "Only a few kinds of bond are examined in naming a mode's motion, so it may also stretch others.", "The lines are at their harmonic, transverse frequencies. Stability away from Γ wasn't calculated. Intensities are areas, averaged over directions and for a mole of the formula as it's written. A relative one has the largest as 100, and is null where symmetry forbids the line. Brackets give the direction of the field that is absorbed. Only the main shares of the kinetic energy are given.", "The remaining notes are on the crystal's structure and ground state.", "In our tests on compounds of Rh, Ir, Pd, Pt or Au with oxygen or a halogen, the gap in r²SCAN was typically 30 to 50% narrower than HSE06's, which may itself be too wide."], "structure": {"cell": {"a": 4.614, "c": 9.011}, "sites": [["Li", "4e", 0, 0, 0.3363], ["Pd", "2a", 0, 0, 0], ["F", "4f", 0.2939, 0.2939, 0], ["F", "8j", 0.3064, 0.3064, 0.3397]], "relaxed_in": "r²SCAN", "starting_structure": "a calculated one from the Materials Project"}, "values": {"infrared_active_lines": 12, "strongest_line_cm-1": 564, "its_intensity_km_per_mol": 610, "total_intensity_km_per_mol": 2600, "highest_polar_longitudinal_frequency_cm-1": 654, "lines": [{"frequency_cm-1": 46, "symmetry": "B1g", "relative_intensity": null, "raman_active": true, "kinetic_energy": "F 100%", "motion": "turns PdF₆ groups"}, {"frequency_cm-1": 82, "symmetry": "Eu (⊥ c)", "relative_intensity": 0, "raman_active": false, "kinetic_energy": "Pd 52%, F 46%", "motion": "shifts PdF₆ groups"}, {"frequency_cm-1": 89, "symmetry": "A2g", "relative_intensity": null, "raman_active": false, "kinetic_energy": "F 100%", "motion": "turns PdF₆ groups"}, {"frequency_cm-1": 125, "symmetry": "B1u", "relative_intensity": null, "raman_active": false, "kinetic_energy": "Pd 58%, F 42%", "motion": "shifts PdF₆ groups"}, {"frequency_cm-1": 151, "symmetry": "Eg", "relative_intensity": null, "raman_active": true, "kinetic_energy": "F 92%", "motion": "turns PdF₆ groups"}, {"frequency_cm-1": 167, "symmetry": "Eg", "relative_intensity": null, "raman_active": true, "kinetic_energy": "F 83%, Li 17%", "motion": "turns PdF₆ groups"}, {"frequency_cm-1": 229, "symmetry": "A1u", "relative_intensity": null, "raman_active": false, "kinetic_energy": "F 100%", "motion": "bends PdF₆ groups"}, {"frequency_cm-1": 239, "symmetry": "Eg", "relative_intensity": null, "raman_active": true, "kinetic_energy": "F 91%", "motion": "bends PdF₆ groups"}, {"frequency_cm-1": 239, "symmetry": "B1g", "relative_intensity": null, "raman_active": true, "kinetic_energy": "F 100%", "motion": "bends PdF₆ groups"}, {"frequency_cm-1": 248, "symmetry": "B2u", "relative_intensity": null, "raman_active": false, "kinetic_energy": "F 100%", "motion": "bends PdF₆ groups"}, {"frequency_cm-1": 250, "symmetry": "Eu (⊥ c)", "relative_intensity": 1, "raman_active": false, "kinetic_energy": "F 76%, Pd 20%", "motion": "bends PdF₆ groups"}, {"frequency_cm-1": 250, "symmetry": "A2g", "relative_intensity": null, "raman_active": false, "kinetic_energy": "F 100%", "motion": "bends PdF₆ groups"}, {"frequency_cm-1": 256, "symmetry": "Eu (⊥ c)", "relative_intensity": 66, "raman_active": false, "kinetic_energy": "F 59%, Li 41%", "motion": "bends PdF₆ groups"}, {"frequency_cm-1": 263, "symmetry": "B1u", "relative_intensity": null, "raman_active": false, "kinetic_energy": "F 68%, Li 29%", "motion": "bends PdF₆ groups"}, {"frequency_cm-1": 274, "symmetry": "Eu (⊥ c)", "relative_intensity": 1, "raman_active": false, "kinetic_energy": "F 69%, Pd 18%", "motion": "bends PdF₆ groups"}, {"frequency_cm-1": 291, "symmetry": "B2g", "relative_intensity": null, "raman_active": true, "kinetic_energy": "F 91%", "motion": "bends PdF₆ groups"}, {"frequency_cm-1": 293, "symmetry": "Eg", "relative_intensity": null, "raman_active": true, "kinetic_energy": "Li 70%, F 30%"}, {"frequency_cm-1": 299, "symmetry": "A2u (∥ c)", "relative_intensity": 9, "raman_active": false, "kinetic_energy": "F 76%", "motion": "bends PdF₆ groups"}, {"frequency_cm-1": 301, "symmetry": "A1g", "relative_intensity": null, "raman_active": true, "kinetic_energy": "F 100%", "motion": "bends PdF₆ groups"}, {"frequency_cm-1": 314, "symmetry": "Eu (⊥ c)", "relative_intensity": 18, "raman_active": false, "kinetic_energy": "Li 63%, F 33%"}, {"frequency_cm-1": 323, "symmetry": "Eg", "relative_intensity": null, "raman_active": true, "kinetic_energy": "Li 95%"}, {"frequency_cm-1": 336, "symmetry": "Eu (⊥ c)", "relative_intensity": 70, "raman_active": false, "kinetic_energy": "Li 68%, F 32%"}, {"frequency_cm-1": 351, "symmetry": "B1u", "relative_intensity": null, "raman_active": false, "kinetic_energy": "F 91%", "motion": "bends PdF₆ groups"}, {"frequency_cm-1": 360, "symmetry": "A2u (∥ c)", "relative_intensity": 6, "raman_active": false, "kinetic_energy": "F 73%, Li 17%", "motion": "bends PdF₆ groups"}, {"frequency_cm-1": 381, "symmetry": "B1u", "relative_intensity": null, "raman_active": false, "kinetic_energy": "Li 67%, F 33%"}, {"frequency_cm-1": 384, "symmetry": "A2u (∥ c)", "relative_intensity": 79, "raman_active": false, "kinetic_energy": "Li 62%, F 35%"}, {"frequency_cm-1": 414, "symmetry": "A1g", "relative_intensity": null, "raman_active": true, "kinetic_energy": "Li 100%"}, {"frequency_cm-1": 495, "symmetry": "B2g", "relative_intensity": null, "raman_active": true, "kinetic_energy": "Li 78%, F 22%"}, {"frequency_cm-1": 544, "symmetry": "Eg", "relative_intensity": null, "raman_active": true, "kinetic_energy": "F 100%", "motion": "stretches Pd–F antisymmetrically"}, {"frequency_cm-1": 554, "symmetry": "A1g", "relative_intensity": null, "raman_active": true, "kinetic_energy": "F 100%", "motion": "stretches Pd–F antisymmetrically"}, {"frequency_cm-1": 557, "symmetry": "B2g", "relative_intensity": null, "raman_active": true, "kinetic_energy": "F 95%", "motion": "stretches Pd–F antisymmetrically"}, {"frequency_cm-1": 564, "symmetry": "Eu (⊥ c)", "relative_intensity": 100, "raman_active": false, "kinetic_energy": "F 69%, Pd 31%", "motion": "stretches Pd–F antisymmetrically"}, {"frequency_cm-1": 576, "symmetry": "A1g", "relative_intensity": null, "raman_active": true, "kinetic_energy": "F 100%", "motion": "stretches Pd–F symmetrically"}, {"frequency_cm-1": 578, "symmetry": "A2u (∥ c)", "relative_intensity": 56, "raman_active": false, "kinetic_energy": "F 68%, Pd 32%", "motion": "stretches Pd–F antisymmetrically"}, {"frequency_cm-1": 580, "symmetry": "B2g", "relative_intensity": null, "raman_active": true, "kinetic_energy": "F 92%", "motion": "stretches Pd–F symmetrically"}, {"frequency_cm-1": 589, "symmetry": "Eu (⊥ c)", "relative_intensity": 20, "raman_active": false, "kinetic_energy": "F 69%, Pd 29%", "motion": "stretches Pd–F antisymmetrically"}, {"frequency_cm-1": 650, "symmetry": "B1u", "relative_intensity": null, "raman_active": false, "kinetic_energy": "F 66%, Pd 30%", "motion": "stretches Pd–F antisymmetrically"}]}, "ground_state": {"method": "r²SCAN", "program": "dft", "energy_above_hull_meV_per_atom": 0, "magnetic_order": "none"}, "notes_on_the_results": {"notes": ["The Born charges, as means over directions and each element's atoms, are 1.23 for Li, 3.01 for Pd and −0.91 for F. A line's dipole needn't follow from the mean Born charges, since their principal values run from −1.86 to −0.46 for F."]}, "run_times": {"this_property": ["r²SCAN DFPT Γ-point phonons, permittivity and Born charges with their ground state (18 atoms, 72 k-points, further k-points of its own for the field's response): 30 s on 16 vCPUs (AMD EPYC)."]}}